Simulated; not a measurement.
{"formula": "CoRh3Ir4", "space_group": "C2/m", "property": "Mössbauer parameters", "of": {"nucleus": "193Ir"}, "method": {"name": "r²SCAN", "program": "dft", "known_error": "These runs use the DFT code's usual PAW data, as the ground state did."}, "notes": ["The hyperfine field rests on the calculated magnetic order, leaves out its orbital and dipolar parts, which can be as large, and isn't given as a value. It has hardly been tested at this nucleus, and may be several times off.", "Spin–orbit coupling is left out, which can move the gradients at and beside Ir. In our tests it moved some heavy elements' by next to nothing, and Bi's in Bi₂Se₃ by over half.", "The gradients are those of the magnetic state, whose order, uneven filling of the orbitals or slight distortion can give a site a gradient or an asymmetry that the structure's symmetry forbids.", "Where the asymmetry is near 1, the signs and Vzz's axis say little.", "The remaining notes are on the crystal's structure and ground state.", "r²SCAN puts the magnetic metals Cr, Fe and Co too low in energy beside many of their compounds, so one that has been made can seem unstable, most of all where that element is among its competing phases.", "r²SCAN can give a metal moments that are too large, or that the real one lacks, and can choose the wrong order."], "caution": "Some of these results are doubtful; see the notes after them.", "structure": {"cell": {"a": 17.572, "b": 2.691, "c": 4.653, "beta": 94.96}, "sites": [["Co", "2a", 0, 0, 0], ["Rh", "2d", 0, 0.5, 0.5], ["Rh", "4i", 0.2494, 0, 0.7497], ["Ir", "4i", 0.1236, 0, 0.3728], ["Ir", "4i", 0.3775, 0, 0.1233]], "relaxed_in": "r²SCAN", "starting_structure": "a calculated one from the Alexandria database"}, "values": {"sites": {"Ir1": {"isomer_shift_mm_per_s": 0.55, "quadrupole_splitting_mm_per_s": 0.67, "Vzz_1e21_V_per_m2": 3.88, "asymmetry": 0.87, "Vzz_axis": "at 30° to its shortest bond (to Co)", "contact_hyperfine_field_T": null}, "Ir2": {"isomer_shift_mm_per_s": 0.49, "quadrupole_splitting_mm_per_s": 0.67, "Vzz_1e21_V_per_m2": 3.9, "asymmetry": 0.87, "Vzz_axis": "at 31° to its shortest bond (to Co)", "contact_hyperfine_field_T": null}}, "mean_isomer_shift_mm_per_s": 0.52}, "ground_state": {"method": "r²SCAN", "program": "dft", "energy_above_hull_meV_per_atom": 20, "magnetic_order": "antiferromagnetic"}, "notes_on_the_results": {"notes": ["The parameters are for atoms at rest. Velocities are for the γ ray of 73 keV. The splitting has the sign of eQVzz, for the ground level's tabulated quadrupole moment Q of +751 mb (Stone, IAEA, INDC(NDS)-0833, 2021). A site's number counts its element's sites in the structure's order.", "At Ir1, a coarser mesh of k-points changes the quadrupole splitting by 0.07 mm/s.", "At Ir1 the calculation gives a contact hyperfine field of size 2.5 T.", "At Ir2, a coarser mesh of k-points changes the quadrupole splitting by 0.06 mm/s.", "At Ir2 the calculation gives a contact hyperfine field of size 14.5 T.", "By Löwdin's projections in the DFT code, Ir1's d orbitals hold 7.86 electrons, and dxy + dx²−y² − (dxz + dyz)/2 − dz² is −0.08, with z along the axis of Vzz; Ir2's d orbitals hold 7.89 electrons, and dxy + dx²−y² − (dxz + dyz)/2 − dz² is −0.12, with z along the axis of Vzz. These counts move charge from anions to cations, so they compare only between sites with like neighbours, and to about 0.03 electron. A positive imbalance makes Vzz more positive, but uneven p orbitals, which aren't counted, often outweigh it.", "The isomer shift is against Ir metal, from the density at the nucleus by a straight line that is fitted to the measured shifts of 7 sites. So few sites make the known error itself unsure, and five of them are complex ions, which we calculated in salts of our own choice."]}, "run_times": {"this_property": ["r²SCAN single point with electric field gradients (16 atoms, 1,080 k-points, spin-polarised): 9.1 min on 16 vCPUs (Intel Xeon).", "r²SCAN single point with electric field gradients on a coarser k-mesh as a check (16 atoms, 480 k-points, spin-polarised): 2.0 min on 16 vCPUs (Intel Xeon).", "r²SCAN single point (16 atoms, 480 k-points, spin-polarised): 52 s on 16 vCPUs (AMD EPYC).", "Together these used 3.2 vCPU-hours."]}}